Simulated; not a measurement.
{"material": "AgMg(110) on TiAl-ended Ti₃AlC(001) (antiperovskite structure)", "family": "metal films on conducting carbides and nitrides", "design": {"metal": "AgMg(110)", "substrate": "Ti3AlC(001):TiAl"}, "interface": "AgMg(110) on TiAl-ended Ti₃AlC(001) (antiperovskite structure)", "metal_structure": "caesium chloride", "model": "A clean film on a clean face, at 0 K. It is strained to a common cell with at least six of its atoms to a layer, and never to a smaller one or a multiple of that, even where the two lattices match, so it usually meets the face at many different sites. The work of adhesion is the work to part them, or twice the metal's surface energy if that is less. The contact angle follows from it by the Young–Dupré equation.", "method": "r²SCAN+rVV10 with PAW at 450 eV, in the DFT code. The learned potential PET-MAD searched for the face's reconstruction and the film's placing, and DFT relaxed the lowest that it found, with the ceramic's lower half held and the film's outer layers rigid. There is no dipole correction. Each material's crystal and surface energy, and an insulator's band edges, were calculated once beforehand, and aren't among this design's timed runs.", "check_against_measurements": {"summary": "The work of adhesion was compared with published wetting, mostly read at second hand (Samsonov 1980, Xiao 1996, Nicholas 1998, Frage 2002, and others). Nearly all is of liquid drops, whose works were divided by 0.78, the median ratio of the liquids' measured tensions to the calculated surface energies. Only six pairs on these crystals were scored, too few for a verdict. Changes between Ag, Cu, Co and Ni on TiN were 0.89 J/m² off, against 1.68 for predicting none. The one change of substrate was 2.7 J/m² off, against a single doubtful angle for Co on ZrN, so the least change is supported only for a change of metal. On TiN and TiC, Ag, Cu, Co and Sn came out 0.5 to 1.2 J/m² too high. Pairs that reacted in the laboratory or were disputed were left out, though some are allowed here, such as Co on TiC. The angle was not scored, and the height is unchecked. Those six are all on the rock salt structure. Two that were found later, Cu on Mo₂C and Ag on Ti₂SnC, were missed by 0.1 and 0.2 J/m². The second was calculated to wet fully, so its value is just twice silver's surface energy. The other structures are unchecked, as are films of Sb, Bi and compounds.", "properties": {"work of adhesion": {"bar": "missed, with an error in a change of 1.30 J/m² where at most 0.45 was allowed, on 4 independent changes where 8 were needed", "least_change_taken_as_resolved": "1.5 J/m²"}}}, "known_limit": "The work to part is the strained film's, while the metal's surface energy is the unstrained one. The contact angle, the cap on the work of adhesion and any interface energy therefore mix the two, and may be biased where the strain changes the film's area by over 5%, as it does in this cell. The size of that bias wasn't calculated.", "warnings": ["This face's ending names its highest atoms, or an ionic crystal's highest cation, which needn't make up its whole outer plane.", "The film is perfectly ordered, and none of its elements is let gather at a face. Its contact angle is only formal."], "work_of_adhesion_J_per_m2": 2.06, "work_to_part_J_per_m2": 2.06, "work_to_part_before_sides_relax_J_per_m2": 2.24, "work_to_part_by_PET_MAD_J_per_m2": 1.86, "given_back_as_sides_relax_J_per_m2": {"film": 0.15, "ceramic": 0.03}, "contact_angle_degrees": 27, "metal_surface_energy_J_per_m2": 1.09, "ceramic_surface_energy_mean_of_both_faces_J_per_m2": 2.25, "first_layer_above_highest_ceramic_atom_angstrom": 2.39, "first_layer_to_nearest_ceramic_atom": {"Ag–Ti": {"least_angstrom": 2.78, "mean_angstrom": 2.89, "film_atoms": 6, "film_atoms_near_the_least": 6, "near_means_within_angstrom": 0.35}, "Ag–Al": {"least_angstrom": 2.67, "mean_angstrom": 3.03, "film_atoms": 6, "film_atoms_near_the_least": 5, "near_means_within_angstrom": 0.35}, "Ag–C": {"least_angstrom": 4.52, "mean_angstrom": 4.74, "film_atoms": 6, "film_atoms_near_the_least": 5, "near_means_within_angstrom": 0.35}, "Mg–Ti": {"least_angstrom": 2.92, "mean_angstrom": 3.07, "film_atoms": 6, "film_atoms_near_the_least": 5, "near_means_within_angstrom": 0.35}, "Mg–Al": {"least_angstrom": 2.85, "mean_angstrom": 3.2, "film_atoms": 6, "film_atoms_near_the_least": 3, "near_means_within_angstrom": 0.35}, "Mg–C": {"least_angstrom": 4.84, "mean_angstrom": 4.93, "film_atoms": 6, "film_atoms_near_the_least": 6, "near_means_within_angstrom": 0.35}}, "in_the_top_angstrom_of_a_cell_of_the_bare_face": "1 Ti and 1 Al", "area_angstrom2": 86.5, "film_principal_strains": [0.0005, -0.0568], "angle_as_laid_between_film_shortest_in_plane_bond_and_face_shortest_repeat_degrees": 7.1, "k_mesh": [3, 3, 1], "crystals": ["Ti₃AlC is indexed in Pm-3m, with a = 4.160 Å, as DFT relaxed it. It started from the Materials Project's entry mp-3271, which PET-MAD relaxed first.", "AgMg is indexed in Pm-3m, with a = 3.288 Å, as DFT relaxed it. It started from the Crystallography Open Database's entry 1509456, which PET-MAD relaxed first."], "structure_relaxed_by_PET_MAD": {"cell_angstrom": [[4.16, 8.321, 0.0], [-8.321, 4.16, 0.0], [0.0, 0.0, 27.054]], "elements": ["Ti", "Ti", "Ti", "Ti", "Ti", "Al", "Al", "Al", "Al", "Al", "Ti", "Ti", "Ti", "Ti", "Ti", "Ti", "Ti", "Ti", "Ti", "Ti", "C", "C", "C", "C", "C", "Ti", "Ti", "Ti", "Ti", "Ti", "Al", "Al", "Al", "Al", "Al", "Ti", "Ti", "Ti", "Ti", "Ti", "Ti", "Ti", "Ti", "Ti", "Ti", "C", "C", "C", "C", "C", "Mg", "Mg", "Mg", "Mg", "Mg", "Mg", "Ag", "Ag", "Ag", "Ag", "Ag", "Ag", "Mg", "Mg", "Mg", "Mg", "Mg", "Mg", "Ag", "Ag", "Ag", "Ag", "Ag", "Ag", "Mg", "Mg", "Mg", "Mg", "Mg", "Mg", "Ag", "Ag", "Ag", "Ag", "Ag", "Ag", "Mg", "Mg", "Mg", "Mg", "Mg", "Mg", "Ag", "Ag", "Ag", "Ag", "Ag", "Ag"], "positions_angstrom": [[-2.122, 2.157, 11.847], [-1.965, 6.203, 11.877], [-2.215, 10.439, 11.882], [-6.206, 6.174, 11.847], [2.085, 6.239, 11.958], [-4.17, 4.164, 11.919], [-4.162, 8.26, 11.832], [4.102, 8.401, 11.756], [0.059, 4.083, 11.758], [-0.014, 8.381, 11.848], [-2.077, 4.158, 9.813], [-2.079, 8.32, 9.836], [-6.243, 4.161, 9.817], [2.111, 4.154, 9.825], [2.044, 8.325, 9.83], [-4.18, 2.104, 9.84], [-4.151, 6.211, 9.834], [-4.175, 10.403, 9.833], [-0.006, 2.076, 9.77], [0.006, 6.235, 9.837], [-2.096, 2.083, 9.802], [-2.068, 6.236, 9.826], [-2.101, 10.403, 9.828], [-6.234, 6.235, 9.801], [2.076, 6.24, 9.866], [-2.08, 2.08, 7.746], [-2.08, 6.241, 7.746], [-2.08, 10.401, 7.746], [-6.241, 6.241, 7.746], [2.08, 6.241, 7.746], [-4.16, 4.16, 7.746], [-4.16, 8.321, 7.746], [0.0, 0.0, 7.746], [-0.0, 4.16, 7.746], [-0.0, 8.321, 7.746], [-2.08, 4.16, 5.813], [-2.08, 8.321, 5.813], [-6.241, 4.16, 5.813], [2.08, 4.16, 5.813], [2.08, 8.321, 5.813], [-4.16, 2.08, 5.815], [-4.16, 6.241, 5.815], [-4.16, 10.401, 5.815], [-0.0, 2.08, 5.815], [-0.0, 6.241, 5.815], [-2.08, 2.08, 5.5], [-2.08, 6.241, 5.5], [-2.08, 10.401, 5.5], [-6.24, 6.241, 5.5], [2.08, 6.241, 5.5], [-0.967, 10.372, 14.541], [0.786, 14.537, 14.47], [-3.928, 11.676, 14.423], [-1.842, 16.054, 14.379], [-6.618, 13.08, 14.382], [-4.58, 17.382, 14.425], [-1.565, 13.065, 14.262], [-3.463, 8.998, 14.295], [-4.201, 14.548, 13.878], [-6.347, 10.401, 14.782], [-6.937, 15.985, 14.278], [-9.147, 11.762, 14.3], [-0.088, 12.468, 16.804], [-2.166, 8.308, 16.803], [-2.885, 13.875, 16.694], [-4.877, 9.668, 16.901], [-5.604, 15.222, 16.704], [-7.785, 11.102, 16.912], [-2.497, 11.115, 16.801], [-0.453, 15.252, 16.846], [-5.301, 12.427, 16.843], [-3.196, 16.665, 16.836], [-8.028, 13.841, 16.87], [-6.012, 17.989, 16.78], [-1.132, 10.381, 19.23], [0.948, 14.542, 19.23], [-3.906, 11.768, 19.23], [-1.826, 15.928, 19.23], [-6.679, 13.155, 19.23], [-4.599, 17.315, 19.23], [-1.479, 13.155, 19.23], [-3.559, 8.994, 19.23], [-4.252, 14.542, 19.23], [-6.333, 10.381, 19.23], [-7.026, 15.928, 19.23], [-9.106, 11.768, 19.23], [-0.092, 12.461, 21.554], [-2.172, 8.301, 21.554], [-2.866, 13.848, 21.554], [-4.946, 9.688, 21.554], [-5.639, 15.235, 21.554], [-7.719, 11.075, 21.554], [-2.519, 11.075, 21.554], [-0.439, 15.235, 21.554], [-5.292, 12.461, 21.554], [-3.212, 16.622, 21.554], [-8.066, 13.848, 21.554], [-5.986, 18.009, 21.554]]}, "structure_relaxed_by_DFT": {"cell_angstrom": [[4.16, 8.321, 0.0], [-8.321, 4.16, 0.0], [0.0, 0.0, 27.054]], "elements": ["Ti", "Ti", "Ti", "Ti", "Ti", "Al", "Al", "Al", "Al", "Al", "Ti", "Ti", "Ti", "Ti", "Ti", "Ti", "Ti", "Ti", "Ti", "Ti", "C", "C", "C", "C", "C", "Ti", "Ti", "Ti", "Ti", "Ti", "Al", "Al", "Al", "Al", "Al", "Ti", "Ti", "Ti", "Ti", "Ti", "Ti", "Ti", "Ti", "Ti", "Ti", "C", "C", "C", "C", "C", "Mg", "Mg", "Mg", "Mg", "Mg", "Mg", "Ag", "Ag", "Ag", "Ag", "Ag", "Ag", "Mg", "Mg", "Mg", "Mg", "Mg", "Mg", "Ag", "Ag", "Ag", "Ag", "Ag", "Ag", "Mg", "Mg", "Mg", "Mg", "Mg", "Mg", "Ag", "Ag", "Ag", "Ag", "Ag", "Ag", "Mg", "Mg", "Mg", "Mg", "Mg", "Mg", "Ag", "Ag", "Ag", "Ag", "Ag", "Ag"], "positions_angstrom": [[-2.143, 2.131, 11.87], [-2.0, 6.228, 11.894], [-2.158, 10.403, 11.898], [-6.19, 6.205, 11.868], [2.075, 6.24, 11.971], [-4.167, 4.164, 11.841], [-4.159, 8.282, 11.777], [4.12, 8.382, 11.73], [0.042, 4.103, 11.731], [-0.011, 8.356, 11.782], [-2.091, 4.155, 9.803], [-2.082, 8.321, 9.807], [-6.231, 4.167, 9.805], [2.104, 4.158, 9.809], [2.051, 8.324, 9.811], [-4.174, 2.094, 9.813], [-4.151, 6.227, 9.81], [-4.166, 10.413, 9.822], [-0.002, 2.08, 9.774], [0.003, 6.232, 9.821], [-2.091, 2.079, 9.813], [-2.074, 6.237, 9.828], [-2.09, 10.405, 9.831], [-6.235, 6.243, 9.812], [2.079, 6.242, 9.868], [-2.08, 2.08, 7.746], [-2.08, 6.241, 7.746], [-2.08, 10.401, 7.746], [-6.241, 6.241, 7.746], [2.08, 6.241, 7.746], [-4.16, 4.16, 7.746], [-4.16, 8.321, 7.746], [0.0, 0.0, 7.746], [0.0, 4.16, 7.746], [0.0, 8.321, 7.746], [-2.08, 4.16, 5.813], [-2.08, 8.321, 5.813], [-6.241, 4.16, 5.813], [2.08, 4.16, 5.813], [2.08, 8.321, 5.813], [-4.16, 2.08, 5.815], [-4.16, 6.241, 5.815], [-4.16, 10.401, 5.815], [-0.0, 2.08, 5.815], [-0.0, 6.241, 5.815], [-2.08, 2.08, 5.5], [-2.08, 6.241, 5.5], [-2.08, 10.401, 5.5], [-6.24, 6.241, 5.5], [2.08, 6.241, 5.5], [-0.96, 10.374, 14.565], [0.79, 14.553, 14.493], [-3.896, 11.684, 14.429], [-1.836, 16.039, 14.418], [-6.62, 13.086, 14.415], [-4.593, 17.387, 14.43], [-1.532, 13.057, 14.219], [-3.469, 9.003, 14.25], [-4.198, 14.543, 13.84], [-6.336, 10.398, 14.745], [-6.954, 16.013, 14.246], [-9.145, 11.776, 14.249], [-0.086, 12.464, 16.784], [-2.164, 8.305, 16.763], [-2.877, 13.881, 16.65], [-4.873, 9.656, 16.87], [-5.605, 15.212, 16.664], [-7.782, 11.109, 16.881], [-2.498, 11.118, 16.836], [-0.442, 15.248, 16.874], [-5.285, 12.42, 16.852], [-3.202, 16.67, 16.848], [-8.03, 13.836, 16.89], [-6.005, 17.977, 16.818], [-1.127, 10.38, 19.219], [0.953, 14.541, 19.219], [-3.901, 11.767, 19.219], [-1.821, 15.928, 19.219], [-6.674, 13.154, 19.219], [-4.594, 17.314, 19.219], [-1.474, 13.154, 19.22], [-3.554, 8.994, 19.22], [-4.248, 14.541, 19.22], [-6.328, 10.38, 19.22], [-7.021, 15.928, 19.22], [-9.101, 11.767, 19.22], [-0.087, 12.461, 21.544], [-2.167, 8.3, 21.544], [-2.861, 13.848, 21.544], [-4.941, 9.687, 21.544], [-5.634, 15.234, 21.544], [-7.714, 11.074, 21.544], [-2.514, 11.074, 21.544], [-0.434, 15.234, 21.544], [-5.288, 12.461, 21.544], [-3.208, 16.621, 21.544], [-8.061, 13.848, 21.544], [-5.981, 18.008, 21.544]]}, "run_times": ["search of a film's placings with PET-MAD (98 atoms): 54 s on 16 vCPUs (Intel Xeon).", "r²SCAN+rVV10 relaxation of a slab, 5 runs (48 to 98 atoms): 25 to 540 s each on 16 vCPUs (AMD EPYC, Intel Xeon)."]}